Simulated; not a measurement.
{"formula": "RbCuMn2Cl8", "space_group": "P-3", "property": "a calculation that gave no result", "of": {"calculation": "a fit to the energies of spin orders", "settings": {"transition": "Curie"}}, "method": {"name": "a fit to the energies of spin orders, for the crystal as relaxed in r²SCAN+U+rVV10 (U = 1.7 eV on Mn)", "program": "The DFT code for the ground state"}, "notes": ["The remaining notes are on the crystal's structure and ground state.", "r²SCAN binds monovalent Cu in halides too weakly against divalent Cu and the metal, by 0.3 to 0.5 eV for each Cu atom in our tests against measurement. So it makes the real CuCl, CuBr and CuI unstable, and halides with less Cu too stable.", "r²SCAN+U+rVV10 can choose the wrong magnetic order, or give one to a crystal that really has none."], "caution": "Some of these results are doubtful; see the notes after them.", "structure": {"cell": {"a": 6.241, "c": 8.665}, "sites": [["Rb", "1a", 0, 0, 0], ["Cu", "1b", 0, 0, 0.5], ["Mn", "2d", "1/3", "2/3", 0.2727], ["Cl", "2d", "1/3", "2/3", 0.0091], ["Cl", "6g", -0.0243, 0.2936, 0.34]], "relaxed_in": "r²SCAN+U+rVV10 (U = 1.7 eV on Mn)", "starting_structure": "a calculated one from the Alexandria database"}, "ground_state": {"method": "r²SCAN+U+rVV10", "program": "dft", "energy_above_hull_meV_per_atom": 89, "magnetic_order": "ferrimagnetic"}, "notes_on_the_results": {"notes": ["Those differ slightly, which adds to the error of any difference between the runs, and can by itself fail a check.", "The calculation in r²SCAN+U+rVV10 (U = 1.7 eV on Mn) gave no ordering temperature. The couplings were to be fitted to the energies of collinear orders. 14 runs were made, in cells of up to 24 atoms, of which 8 are left out, for moments that changed their sizes or directions. The k-meshes have 36 to 81 points. That leaves too few to fix the couplings, so there are no values. Spins that turn over or change size with their order don't follow a Heisenberg model.", "The remaining notes are on the crystal's structure and ground state.", "The crystal has moments on Cu, which has no U, and in our tests on such compounds so narrow a gap in r²SCAN+U+rVV10 was typically a seventh of HSE06's."]}, "run_times": {"this_calculation": ["r²SCAN+U+rVV10 single point, 9 runs (spin-polarised): from 12 s (12 atoms, 81 k-points) to 49 s (24 atoms, 36 k-points) on 16 vCPUs (Intel Xeon), summing to 3.7 min.", "r²SCAN+U+rVV10 single point, 5 runs (spin-polarised): from 27 s (12 atoms, 81 k-points) to 99 s (24 atoms, 36 k-points) on 16 vCPUs, summing to 4.8 min.", "Together these used 2.3 vCPU-hours."]}}